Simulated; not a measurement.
{"formula": "SrAgGa3", "space_group": "Cmcm", "property": "optical response and colour of a metal", "method": {"name": "r²SCAN", "program": "dft", "known_error": "In our tests on 21 metals, its reflectance near 633 nm missed the measured one by 4 percentage points in the median, but by 19 to 28 in copper, TiN and AuAl₂, and in an earlier test by 38 in VN."}, "notes": ["The spectrum is that of independent particles, without local fields or spin–orbit coupling. The free electrons' damping isn't calculated, but taken as 0.1 eV. The transitions between bands are smeared by 0.1 eV, and their lifetimes, which would smooth peaks and dips, are left out.", "A reflectance is a flat surface's at normal incidence, and the colour is that of its mirror reflection in daylight. They and ε are means over polarisations. The film is free-standing and has that mean ε, and the sunlight is AM1.5G. The sphere is far smaller than the wavelength, and a value for a range is a mean over photon energy. The dip is the lowest clear local minimum from 390 to 750 nm, and its place is only rough.", "r²SCAN puts the filled d bands of Ag too high, so any transitions from them begin too low, in a true metal by some tenths of an eV.", "The lowest plasmon is taken as the first energy at which ε₁ rises through zero with an ε₂ under 2, or under 5 if that zero is sharp. The strongest peak of energy loss can lie far higher. Over 8 eV ε₁ often grazes zero, so the plasmon can be many eV wide, and another zero could have counted. Its energy hasn't been tested against measurement."], "structure": {"cell": {"a": 6.536, "b": 10.774, "c": 6.046}, "sites": [["Sr", "4c", 0, 0.2341, 0.25], ["Ag", "4c", 0, 0.8936, 0.25], ["Ga", "4c", 0, 0.6511, 0.25], ["Ga", "8e", 0.2876, 0, 0]], "relaxed_in": "r²SCAN", "starting_structure": "a calculated one, made by putting other elements into a structure from the Materials Project or the Crystallography Open Database and relaxing it with the learned potential PET-OMat"}, "values": {"unscreened_plasma_energy_of_free_electrons_eV": 5.17, "least_unscreened_plasma_energy_over_polarisations_eV": 4.86, "polarisation_of_plasmon_and_onset": "along c", "lowest_plasmon_eV": 12.32, "interband_onset_eV": null, "reflectance_percent": {"450 nm": 53, "550 nm": 57, "633 nm": 61, "650 nm": 62}, "permittivity_at_633_nm": {"ε1": -9.0, "ε2": 17}, "dip_in_reflectance": {"wavelength_nm": 470, "reflectance_percent": 51}, "interband_ε2": {"0.5 eV": 43, "0.75 eV": 39, "1 eV": 45, "1.25 eV": 31, "1.5 eV": 25, "2 eV": 16, "3 eV": 13, "5 eV": 4.9}, "plasmonic_quality_−ε1/ε2_at_633_nm": 0.53, "colour_CIELAB": {"L*": 80, "a*": 2, "b*": 4, "C*": 5}, "sunlight_absorbed_by_an_opaque_piece_percent": 36, "daylight_through_a_10_nm_film_percent": 29, "width_of_hyperbolic_range_eV": 0.0, "absorption_of_a_small_sphere_in_water_um2_per_um3": {"400 to 700 nm": 17, "700 to 1350 nm": 5.1}, "mean_interband_ε2_from_800_to_2500_nm": 36}, "ground_state": {"method": "r²SCAN", "program": "dft", "energy_above_hull_meV_per_atom": 0, "magnetic_order": "none"}, "notes_on_the_results": {"notes": ["The free electrons' plasma energy is 5.17 eV (5.0 along a, 4.9 along b and 5.6 along c). The plasmon is given for light polarised along c, where the crystal conducts best. With the transitions between bands, the lowest plasmon lies at 12.32 eV, where that polarisation's ε₁ rises through zero and ε₂, with the free electrons' part, is 0.53.", "Up to 8 eV, the mean ε₂ of the transitions between bands has a local peak of 47 at 0.9 eV. For light polarised along c, the ε₂ of the transitions between bands is already over 1 at 0.3 eV, the lowest energy that is looked at, so no onset is given. A clear window, in which it stays under 1 just above the plasmon, is looked for only where the plasmon lies under 5 eV.", "At 633 nm, by axis, ε is −11 + 20i along a, −0.63 + 11i along b and −15 + 19i along c. Depending on the polarisation, it reflects 67% along a, 46% along b and 71% along c, a contrast of 25 points.", "The absorption of a small sphere of it in water has no strong, clear peak between 0.5 and 5 eV, but rises to 103 μm² per μm³ by 5 eV. The sphere's plasmon needs ε₁ near −3.5 and a small ε₂.", "From 2.00 eV to 3.17 eV, ε₁ is negative for one polarisation and positive for another. But to count as hyperbolic it has to be larger in size than ε₂ in both, and no such range is 0.05 eV wide. Within that stretch it comes nearest at 2.52 eV, where ε is −5.5 + 13i along a, 3.2 + 13i along b and −5.4 + 13i along c."]}, "run_times": {"this_property": ["r²SCAN single point with independent-particle optics (10 atoms, 300 k-points, 150-point k-mesh for the optics, 141 bands, k·p interpolation between the k-points): 1.8 min on 4 vCPUs (AMD EPYC)."]}}